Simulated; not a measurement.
{"formula": "BaCaMgP2", "space_group": "Cmc2_1", "property": "lattice thermal conductivity", "of": {"temperature_K": 600}, "method": {"name": "the phonons' Boltzmann equation with three-phonon, four-phonon and isotope scattering, and wave-like tunnelling between branches, on forces from r²SCAN+rVV10", "program": "Our DFT code, phono3py 4.13 and FourPhonon 1.3, with our own scripts for the force constants", "known_error": "In our test of r²SCAN near 300 K on 44 crystals that are bonded in three dimensions, it lay typically 13% above single crystals' measured values and 50% above polycrystals', and one in ten was off by a factor of 2."}, "notes": ["The crystal is taken as perfectly ordered, and any mixing of its elements on one kind of site, as in a solid solution, would usually lower the conductivity, and greatly if their masses differ widely.", "The conductivity is a mean over directions, for the perfect lattice as it is at 0 K, whether or not that survives to this temperature.", "The force constants were fitted to the forces in 142 randomly displaced supercells, with Born charges found by perturbation theory in our DFT code with r²SCAN.", "The strongest bonds set the cubic forces' share, which says little of a loosely held atom.", "The carriers' medians are weighted by the heat that each mode carries, and that of the free path needn't be the product of the other two. These medians follow whichever modes still carry the heat, so more scattering can raise them.", "Branches are counted from the lowest at each wavevector.", "The phonons' mesh has 810 wavevectors, and a listed mode's share of the heat is that of all its equivalent wavevectors together. The modes nearest Γ also stand for the longer waves that the mesh misses, so their shares, and those of the lowest frequencies, depend on the mesh.", "Tunnelling between branches is in the conductivity, and is left out of the shares of the heat and of the medians.", "Wavevectors q are in the reciprocal axes of the conventional cell. After ≡ comes the shortest equivalent one."], "caution": "The crystal's structure or ground state is in some doubt; see the notes after the results.", "values": {"conductivity_W_per_m_K": 1.5, "conductivity_by_axis_W_per_m_K": {"a": 1.9, "b": 1.1, "c": 1.4}, "isotopically_pure_conductivity_W_per_m_K": 1.5, "conductivity_in_100_nm_grains_W_per_m_K": 1.2, "conductivity_by_axis_within_one_100_nm_grain_W_per_m_K": {"a": 1.6, "b": 0.81, "c": 1.1}, "frequency_below_which_heat_is_carried_in_100_nm_grains_cm-1": {"50%": 58, "90%": 220}, "percent_of_heat_by_the_lowest_three_branches_in_100_nm_grains": 59, "lattice_thermal_diffusivity_mm2_per_s": 0.95, "isochoric_heat_capacity_MJ_per_m3_K": 1.55, "heat_carriers": {"median_free_path_nm": 15, "median_speed_km_per_s": 2.5, "median_lifetime_ps": 6.1, "percent_of_heat_capacity_that_carries_half_the_heat": 0.79}, "frequency_below_which_heat_is_carried_cm-1": {"50%": 48, "90%": 201}, "percent_of_heat_by_frequency_cm-1": {"0 to 50": 52, "50 to 100": 25, "100 to 150": 8, "150 to 200": 5, "200 to 250": 5, "250 to 300": 2, "over 300": 3}, "percent_of_heat_by_branch": {"1": 19, "2": 24, "3": 25, "4": 3, "5": 3, "6": 1, "7 to 30": 25}, "modes_that_carry_the_most_heat": [{"branch": 3, "at": "q = (1/15, 0, 0)", "equivalent_wavevectors": 2, "frequency_cm-1": 28, "speed_km_per_s": 5.3, "lifetime_ps": 29, "percent_of_heat": 4.0}, {"branch": 2, "at": "q = (1/15, 1/3, 1/9)", "equivalent_wavevectors": 8, "frequency_cm-1": 29, "speed_km_per_s": 2.9, "lifetime_ps": 18, "percent_of_heat": 2.7}, {"branch": 3, "at": "q = (0, 1/3, 1/9)", "equivalent_wavevectors": 4, "frequency_cm-1": 41, "speed_km_per_s": 4.8, "lifetime_ps": 12, "percent_of_heat": 2.7}, {"branch": 1, "at": "q = (0, 0, 1/9)", "equivalent_wavevectors": 2, "frequency_cm-1": 15, "speed_km_per_s": 2.9, "lifetime_ps": 54, "percent_of_heat": 2.2}, {"branch": 1, "at": "q = (1/15, 0, 1/9)", "equivalent_wavevectors": 4, "frequency_cm-1": 20, "speed_km_per_s": 2.5, "lifetime_ps": 40, "percent_of_heat": 2.2}, {"branch": 3, "at": "q = (0, 1/3, 0)", "equivalent_wavevectors": 2, "frequency_cm-1": 33, "speed_km_per_s": 5.1, "lifetime_ps": 13, "percent_of_heat": 2.2}, {"branch": 3, "at": "q = (1/15, 1/3, 1/9)", "equivalent_wavevectors": 8, "frequency_cm-1": 50, "speed_km_per_s": 4.4, "lifetime_ps": 6.2, "percent_of_heat": 2.1}, {"branch": 1, "at": "q = (0, 1/3, 0)", "equivalent_wavevectors": 2, "frequency_cm-1": 19, "speed_km_per_s": 2.8, "lifetime_ps": 39, "percent_of_heat": 2.0}], "heat_capacity_weighted_anharmonic_linewidth_percent_of_frequency": 3.5, "cubic_forces_at_classical_thermal_displacements_percent_of_harmonic": 24, "four_phonon_percent_of_heat_carrying_phonons_scattering": 11, "tunnelling_percent_of_conductivity": 12}, "structure": {"cell": {"a": 4.34, "b": 17.305, "c": 6.976}, "sites": [["Ba", "4a", 0, 0.1988, 0], ["Ca", "4a", 0, 0.0271, 0.2953], ["Mg", "4a", 0, 0.4078, 0.131], ["P", "4a", 0, 0.1617, 0.5381], ["P", "4a", 0, 0.4469, 0.5028]], "relaxed_in": "r²SCAN+rVV10", "starting_structure": "a calculated one from the Open Quantum Materials Database"}, "ground_state": {"method": "r²SCAN+rVV10", "program": "our DFT code", "energy_above_hull_meV_per_atom": 0, "magnetic_order": "none"}, "repeats": [{"of": "the phonons' Boltzmann equation", "report": ["Lattice thermal conductivity at 600 K: 1.46 W/(m K), as a mean over directions. phono3py solved the phonons' Boltzmann equation with three-phonon and isotope scattering, and FourPhonon's rates of four-phonon scattering. The force constants were fitted to the forces of VASP's r²SCAN+rVV10 in 142 randomly displaced supercells, with Born charges found by perturbation theory in our DFT code with r²SCAN. VASP repeated the displaced supercells, on our DFT code's structure, and its restoring forces differ by 0.4%. The whole fit was made again, to its forces alone.", "It is 1.92 along a, 1.08 along b and 1.39 along c.", "The heat capacity is 1.55 MJ/(m³ K). In displacements as large as classical thermal motion's, the cubic forces are 24% of the harmonic ones. The strongest bonds set that figure, which says little of a loosely held atom. Over all the modes, most of which carry little heat, the phonons' widths are on average 3.5% of their frequencies. Four-phonon collisions make 12% of the scattering of those that carry the heat.", "Half of the heat is carried by phonons below 48 cm⁻¹, and nine tenths below 201, in a spectrum that reaches 375. Half is carried by free paths of over 15 nm, in modes that hold 0.76% of the heat capacity. Half is carried by phonons that are faster than 2.5 km/s, and half by those that live longer than 5.7 ps. These medians follow whichever modes still carry the heat, so more scattering can raise them.", "It would be 13% higher without four-phonon scattering, 1% higher with one isotope of each element, and the same by relaxation times, which treat every collision as resisting the flow. Tunnelling between modes gives 13% of it, or 0.18 W/(m K), which is left out of the shares of the heat above. Our own correction for the longest sound waves, which phono3py's mesh samples poorly, gives 13% of it. In grains of 100 nm, whose walls scatter every phonon, it is 1.17 W/(m K), or 80% as much. That includes 0.18 W/(m K) of tunnelling, which was calculated again with the walls' scattering added to the modes' widths. Tunnelling isn't calculated again for the mean values without four-phonon scattering and with one isotope of each element, but is held at 0.18 W/(m K).", "Any Born charges are our DFT code's, and the same programs solved the Boltzmann equation for both."], "run_times": {"this_calculation": ["phono3py and FourPhonon, phonon Boltzmann transport with three-phonon scattering and randomly sampled four-phonon processes, after a fit of force constants to given forces (10 atoms, 810 three-phonon q-points): 3.2 min on 16 vCPUs (AMD EPYC)."]}}], "notes_on_the_results": {"notes": ["The conductivity would be 12% higher without four-phonon scattering, and unchanged in the relaxation-time approximation.", "Our own correction for the longest sound waves, which phono3py's mesh samples poorly, gives 12% of the conductivity.", "The grains' walls are taken to scatter every phonon. The conductivity in grains includes 0.18 W/(m K) of tunnelling, which was calculated again with the walls' scattering added to the modes' widths. The values by axis within one grain include tunnelling.", "Tunnelling isn't calculated again for the mean values without four-phonon scattering and with one isotope of each element, but is held at 0.18 W/(m K).", "By the fitted force constants, the lowest optical mode at Γ is 68 cm⁻¹, moving the atoms mostly along a, with 99% of its kinetic energy on Ba; and the lowest mode of the waves that double the cell, at q = (1, 0, 1/2) ≡ (0, 1, 1/2), is 47 cm⁻¹, with 81% of its kinetic energy on Ba. A mode can be low because its atoms are heavy, so these shares needn't show which atom is held most loosely.", "A separate calculation of its harmonic spectrum, by frozen waves, found no imaginary mode at its own wavevectors.", "The remaining notes are on the crystal's structure and ground state.", "At its size, the gap in r²SCAN+rVV10 is typically 20 to 40% too narrow, by our tests, and can be under half the real one."]}, "run_times": {"this_property": ["Our DFT code, r²SCAN+rVV10 single point, 144 runs: from 6 s (30 atoms, 8 k-points) to 32 s (50 atoms, 24 k-points) on 16 vCPUs (AMD EPYC), summing to 25 min.", "Our DFT code, r²SCAN+rVV10 single point, 2 runs (40 atoms, 4 k-points): 18 s each on 4 vCPUs (AMD EPYC).", "Our DFT code, r²SCAN DFPT permittivity and Born charges with their ground state (10 atoms, 120 k-points, further k-points of its own for the field's response): 31 s on 16 vCPUs (AMD EPYC).", "phono3py and FourPhonon, phonon Boltzmann transport with three-phonon scattering and randomly sampled four-phonon processes, after a fit of force constants to given forces (10 atoms, 810 three-phonon q-points): 3.1 min on 16 vCPUs (Intel Xeon)."]}}